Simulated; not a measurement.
{"formula": "YScIn2", "space_group": "Pmmm", "property": "electric field gradients and quadrupole couplings", "method": {"name": "r²SCAN", "program": "dft", "known_error": "In our tests on 74 crystals, none a known magnet or with a U, 83 quadrupole couplings lay typically 10% from the measured ones, but small ones can be far off, and in four salts with nearly degenerate d orbitals Fe's Mössbauer splittings were mostly 1.6 to 3 times too large."}, "notes": ["The gradients are for atoms at rest. Vzz is the tensor's principal value of largest size. A coupling is the size of eQVzz/h, for the isotope's tabulated quadrupole moment Q (Stone, IAEA, INDC(NDS)-0833, 2021).", "Spin–orbit coupling is left out, which can move the gradients at and beside In. In our tests it moved some heavy elements' by next to nothing, and Bi's in Bi₂Se₃ by over half.", "The gradients are those of the magnetic state, whose order, uneven filling of the orbitals or slight distortion can give a site a gradient or an asymmetry that the structure's symmetry forbids. Where it makes a site's atoms differ, the largest is given. An NQR line leaves out the hyperfine field of that order, which would split it.", "The remaining notes are on the crystal's structure and ground state.", "r²SCAN can give a metal moments that are too large, or that the real one lacks, and can choose the wrong order."], "caution": "Some of these results are doubtful; see the notes after them.", "values": {"sites": {"Y": {"Vzz_1e21_V_per_m2": -2.01, "asymmetry": 0.05}, "Sc": {"Vzz_1e21_V_per_m2": -0.88, "asymmetry": 0.77, "isotope": "45Sc", "quadrupole_coupling_size_MHz": 4.66, "highest_NQR_line_MHz": 0.936}, "In": {"Vzz_1e21_V_per_m2": -12.4, "asymmetry": 0.11, "Vzz_axis": "along b", "isotope": "115In", "quadrupole_coupling_size_MHz": 231, "highest_NQR_line_MHz": 38.5}}}, "structure": {"cell": {"a": 3.314, "b": 4.334, "c": 6.776}, "sites": [["Y", "1a", 0, 0, 0], ["Sc", "1c", 0, 0, 0.5], ["In", "2t", 0.5, 0.5, 0.2692]], "relaxed_in": "r²SCAN", "starting_structure": "a calculated one from the Alexandria database"}, "ground_state": {"method": "r²SCAN", "program": "dft", "energy_above_hull_meV_per_atom": 15, "magnetic_order": "antiferromagnetic"}, "notes_on_the_results": {"notes": ["By Löwdin's projections, In's p orbital along the axis of Vzz holds 0.97 electrons, and the two across it 0.75 each on average. These counts move charge from anions to cations, so they compare only between sites with like neighbours, and to about 0.03 electron. In our tests such counts followed large changes of a gradient, but not always those of about 10%.", "At Y and Sc, a coarser mesh of k-points may change the gradient by up to a quarter, or by 0.04 × 10²¹ V/m² where it is small.", "The remaining notes are on the crystal's structure and ground state.", "Learned potentials relaxed some other structures of this formula and put them higher, and DFT didn't calculate them, so one may still be lower."]}, "run_times": {"this_property": ["r²SCAN single point with electric field gradients, 2 runs (8 atoms, spin-polarised): 28 s (960 k-points) and 64 s (2,016 k-points) on 16 vCPUs (AMD EPYC).", "r²SCAN single point (8 atoms, 1,152 k-points, spin-polarised): 40 s on 16 vCPUs (AMD EPYC).", "Together these used 35 vCPU-minutes."]}}